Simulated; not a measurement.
{"formula": "Rb2AsF5", "space_group": "Cmcm", "property": "electric field gradients and quadrupole couplings", "method": {"name": "r²SCAN", "program": "dft", "known_error": "In our tests on 74 crystals, 83 quadrupole couplings of various elements lay typically 10% from the measured ones, and within 25% four times in five, though small ones can be far off."}, "notes": ["The gradients are for atoms at rest. Vzz is the tensor's principal value of largest size. A coupling is the size of eQVzz/h, for the isotope's tabulated quadrupole moment Q (Stone, IAEA, INDC(NDS)-0833, 2021). A site's number counts its element's sites in the structure's order.", "The remaining notes are on the crystal's structure and ground state.", "The gap of a halide in r²SCAN is typically 25 to 35% too narrow, by our tests."], "structure": {"cell": {"a": 6.168, "b": 13.564, "c": 6.722}, "sites": [["Rb", "4c", 0, 0.0479, 0.25], ["Rb", "4c", 0, 0.7387, 0.25], ["As", "4c", 0, 0.4024, 0.25], ["F", "4c", 0, 0.2705, 0.25], ["F", "16h", 0.2273, 0.3839, 0.0477]], "relaxed_in": "r²SCAN", "starting_structure": "a calculated one, made by putting other elements into a structure from the Materials Project or the Crystallography Open Database and relaxing it with the learned potential PET-OMat"}, "values": {"sites": {"Rb1": {"Vzz_1e21_V_per_m2": 1.71, "asymmetry": 0.43, "isotope": "87Rb", "quadrupole_coupling_size_MHz": 5.52, "highest_NQR_line_MHz": 2.84}, "Rb2": {"Vzz_1e21_V_per_m2": -0.61, "asymmetry": 0.61, "isotope": "87Rb", "quadrupole_coupling_size_MHz": 1.98, "highest_NQR_line_MHz": 1.05}, "As": {"Vzz_1e21_V_per_m2": -18.8, "asymmetry": 0.05, "Vzz_axis": "along b (towards a neighbouring F)", "isotope": "75As", "quadrupole_coupling_size_MHz": 141, "highest_NQR_line_MHz": 70.8}, "F1": {"Vzz_1e21_V_per_m2": 17.7, "asymmetry": 0.0}, "F2": {"Vzz_1e21_V_per_m2": 9.82, "asymmetry": 0.16}}}, "ground_state": {"method": "r²SCAN", "program": "dft", "energy_above_hull_meV_per_atom": 0, "magnetic_order": "none"}, "notes_on_the_results": {"notes": ["By Löwdin's projections, As's p orbital along the axis of Vzz holds 0.74 electrons, and the two across it 0.52 each on average. These counts move charge from anions to cations, so they compare only between sites with like neighbours, and to about 0.03 electron. In our tests such counts followed large changes of a gradient, but not always those of about 10%."]}, "run_times": {"this_property": ["r²SCAN single point with electric field gradients (16 atoms, 144 k-points): 40 s on 4 vCPUs (Intel Xeon).", "r²SCAN single point (16 atoms, 144 k-points): 44 s on 4 vCPUs (Intel Xeon).", "Together these used 5.6 vCPU-minutes."]}}